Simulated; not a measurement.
{"material": "amorphous Al₅₄Ca₄₆ oxide", "family": "silicate glasses and oxynitrides", "design": {"base": "Al", "second": "Ca", "second_percent": 46, "third": null, "third_percent": 0, "fourth": null, "fourth_percent": 0, "nitrogen": 0}, "nominal_atomic_percent": {"Al": 23.79, "Ca": 20.26, "O": 55.95}, "method": "One cell of this glass, which learned potentials quenched from the melt and DFT then relaxed. One cell's values scatter about the glass's. Springs kept the hot anions from pairing. So fast a quench leaves more disorder than a real glass has, and the composition may really crystallise or unmix. VASP then calculated the cells in r²SCAN+rVV10 at one k-point, without spin. A cell counts as relaxed if no force is over 0.15 eV/Å. A learned potential proposes how the ions follow a strain or a field, and directions in which it slides are pinned. That can leave one cell's modulus a fifth too high. The moduli are Voigt's averages, an upper bound. Neighbours are counted within 1.32 times the cation's usual distance to its three nearest anions, and their means are over the cations. The mean bond length averages each kind of bond's median. The formation energy is from the elements' crystals and molecules, whose runs had their own cutoff and k-meshes, with no correction. The electrons' responses are plain r²SCAN's. The spectrum is of independent electrons on a finer mesh, with the empty bands raised by HSE06's shift. Tauc's line is fitted where α is 30,000 to 200,000 per cm, and no gap is given where it ends well below the cells' lowest transitions. The index is at 633 nm, from ε∞ in a finite field, with that spectrum's dispersion.", "check_against_measurements": {"summary": "Against measurements on dense films and bulk glasses of oxides and oxynitrides, this method's mean error, and its root-mean-square error in a change, were: density 1% low and 5% (45 cases); Young's modulus 18% low and 21% (29 cases); index 1% high and 3% (34 cases); dielectric constant κ 3% low and 37% (76 cases); Tauc gap 13% low and 23% (31 cases, and 1 with no value). Over amorphous materials of all sorts, they were 1% high and 2% for 50 bond lengths, and 1% high and 13% for 53 coordination numbers. No formation energy or thermal conductivity was compared.", "properties": {"density": {"bar": "met", "least_change_taken_as_resolved": "12%"}, "Young's modulus": {"bar": "missed, with an error in a change of 21% (23% among films), against a bar of 11% and 64% for predicting no change", "least_change_taken_as_resolved": "26%"}, "refractive index": {"bar": "missed, with an error in a change of 4.1% among films, against a bar of 3.5% and 19% for predicting no change", "least_change_taken_as_resolved": "7%"}, "dielectric constant κ": {"bar": "missed, with an error in a change of 37% (45% among films), against a bar of 15% and 90% for predicting no change", "least_change_taken_as_resolved": "57%"}, "Tauc gap": {"bar": "missed, with an error in a change of 23%, against a bar of 9% and 39% for predicting no change", "least_change_taken_as_resolved": "26%"}, "mean bond length": {"bar": "missed, with an error in a change of 2.7% among films, against a bar of 2% and 22% for predicting no change", "least_change_taken_as_resolved": "4%"}, "mean coordination number": {"bar": "missed, with an error in a change of 13% (15% among films), against a bar of 10% and 69% for predicting no change", "least_change_taken_as_resolved": "17%"}}}, "atoms_in_the_cell": {"Al": 24, "Ca": 21, "O": 57}, "density_g_per_cm3": 2.855, "youngs_modulus_gpa": 80.159, "mean_coordination": 4.978, "mean_bond_length_angstrom": 2.113, "formation_energy_ev_per_atom": -3.222, "static_dielectric_constant": 9.822, "refractive_index": 1.689, "tauc_gap_ev": 5.258, "bulk_modulus_gpa": 61.692, "shear_modulus_gpa": 31.228, "electronic_dielectric_constant": 2.795, "hse06_gap_between_levels_at_gamma_ev": 4.404, "failures": [], "structure_from_the_learned_potential": {"cubic_cell_side_angstrom": 11.182, "positions_angstrom": {"Al": [[5.908, 10.157, 7.668], [9.105, 0.914, 10.4], [5.486, 7.785, 10.572], [4.163, 7.494, 8.16], [9.72, 4.802, 5.366], [1.278, 8.056, 3.013], [10.767, 2.74, 1.054], [2.06, 3.482, 10.421], [5.939, 7.086, 2.807], [4.064, 4.586, 7.039], [3.439, 10.186, 9.402], [1.304, 3.175, 5.5], [1.157, 8.31, 9.013], [2.218, 2.887, 2.457], [8.378, 0.544, 8.036], [6.73, 1.165, 2.929], [8.869, 7.335, 3.778], [0.123, 5.115, 3.117], [1.049, 0.149, 2.454], [4.681, 0.496, 5.257], [5.349, 3.115, 1.141], [4.533, 4.936, 10.124], [3.33, 1.017, 0.338], [10.687, 9.629, 4.448]], "Ca": [[3.516, 5.638, 2.001], [0.929, 0.575, 8.897], [9.25, 11.106, 2.321], [8.994, 9.202, 9.433], [1.286, 5.592, 7.889], [7.611, 8.885, 1.347], [7.963, 4.485, 2.606], [4.133, 1.701, 8.282], [2.383, 8.593, 0.409], [6.245, 0.029, 10.867], [3.826, 8.173, 5.253], [6.443, 5.904, 5.649], [7.01, 2.413, 5.678], [4.448, 9.814, 2.593], [10.057, 1.345, 5.252], [1.996, 0.295, 5.819], [4.143, 3.369, 4.454], [10.188, 3.217, 8.257], [0.442, 5.583, 0.199], [7.579, 9.679, 5.28], [10.233, 7.655, 6.452]], "O": [[5.086, 10.926, 8.99], [10.988, 3.776, 4.682], [1.077, 9.602, 2.063], [9.899, 0.217, 8.951], [2.492, 1.783, 10.131], [9.361, 9.01, 3.306], [6.592, 10.827, 2.042], [3.929, 3.336, 2.178], [10.223, 4.222, 1.898], [4.887, 1.767, 0.156], [7.725, 6.85, 2.52], [8.212, 7.456, 5.398], [2.01, 2.253, 4.151], [5.432, 1.483, 4.024], [5.818, 8.455, 3.886], [7.617, 1.222, 9.505], [8.797, 10.675, 0.208], [5.455, 3.923, 6.231], [5.307, 7.633, 1.184], [3.018, 7.857, 2.896], [8.105, 4.293, 4.95], [2.968, 4.913, 10.975], [3.734, 10.521, 0.111], [4.351, 6.293, 6.805], [1.804, 4.57, 3.056], [3.671, 10.383, 4.666], [8.17, 1.019, 3.952], [6.841, 2.644, 1.979], [3.959, 4.011, 8.706], [10.045, 6.044, 4.089], [5.368, 5.609, 3.513], [3.759, 1.683, 6.11], [5.146, 6.436, 9.44], [6.042, 0.051, 6.254], [4.053, 8.523, 9.746], [0.638, 8.32, 4.653], [2.461, 1.048, 1.878], [0.747, 4.085, 9.434], [10.928, 1.203, 1.849], [2.351, 7.678, 7.822], [9.789, 10.056, 5.843], [10.298, 5.246, 6.959], [10.702, 8.201, 8.448], [2.752, 11.025, 7.939], [6.981, 8.651, 10.444], [9.916, 2.404, 10.755], [1.634, 9.801, 9.828], [2.461, 4.302, 6.26], [0.541, 6.683, 2.178], [8.713, 1.865, 6.972], [0.597, 2.044, 6.722], [5.631, 4.564, 0.242], [1.27, 3.226, 0.855], [5.135, 8.68, 7.205], [1.266, 7.16, 10.306], [0.305, 11.133, 4.061], [7.682, 10.109, 7.81]]}}, "structure_relaxed_by_dft": {"cubic_cell_side_angstrom": 11.178, "positions_angstrom": {"Al": [[5.901, 10.15, 7.669], [9.105, 0.911, 10.395], [5.476, 7.786, 10.564], [4.158, 7.488, 8.147], [9.711, 4.804, 5.363], [1.281, 8.061, 3.023], [10.765, 2.747, 1.059], [2.061, 3.471, 10.41], [5.943, 7.089, 2.796], [4.061, 4.579, 7.025], [3.433, 10.181, 9.397], [1.302, 3.168, 5.487], [1.151, 8.297, 9.021], [2.219, 2.889, 2.445], [8.384, 0.53, 8.021], [6.726, 1.158, 2.926], [8.863, 7.336, 3.78], [0.123, 5.121, 3.119], [1.062, 0.175, 2.492], [4.676, 0.495, 5.256], [5.358, 3.114, 1.141], [4.541, 4.929, 10.116], [3.337, 1.014, 0.338], [10.676, 9.627, 4.469]], "Ca": [[3.517, 5.646, 2.012], [0.928, 0.58, 8.884], [9.265, 11.105, 2.323], [8.988, 9.202, 9.44], [1.288, 5.576, 7.876], [7.602, 8.897, 1.354], [7.963, 4.486, 2.606], [4.131, 1.698, 8.259], [2.359, 8.617, 0.418], [6.245, 0.021, 10.852], [3.836, 8.169, 5.232], [6.436, 5.892, 5.634], [7.007, 2.406, 5.676], [4.436, 9.83, 2.587], [10.052, 1.365, 5.235], [1.989, 0.282, 5.82], [4.136, 3.355, 4.444], [10.185, 3.214, 8.25], [0.476, 5.571, 0.214], [7.573, 9.68, 5.281], [10.22, 7.66, 6.464]], "O": [[5.074, 10.928, 8.983], [10.987, 3.787, 4.677], [1.088, 9.621, 2.089], [9.901, 0.21, 8.945], [2.504, 1.775, 10.121], [9.357, 9.011, 3.321], [6.576, 10.827, 2.028], [3.934, 3.341, 2.173], [10.222, 4.232, 1.894], [4.898, 1.758, 0.167], [7.728, 6.85, 2.515], [8.197, 7.447, 5.396], [1.991, 2.239, 4.131], [5.424, 1.474, 4.016], [5.829, 8.472, 3.862], [7.619, 1.207, 9.491], [8.803, 10.675, 0.218], [5.452, 3.912, 6.218], [5.301, 7.622, 1.177], [3.023, 7.855, 2.912], [8.1, 4.287, 4.941], [2.977, 4.895, 10.97], [3.73, 10.513, 0.107], [4.347, 6.287, 6.793], [1.802, 4.572, 3.042], [3.667, 10.382, 4.659], [8.162, 0.996, 3.953], [6.844, 2.646, 1.993], [3.958, 4.006, 8.696], [10.038, 6.046, 4.09], [5.372, 5.615, 3.513], [3.744, 1.684, 6.098], [5.142, 6.433, 9.429], [6.035, 0.058, 6.26], [4.052, 8.522, 9.728], [0.634, 8.318, 4.662], [2.47, 1.05, 1.875], [0.752, 4.075, 9.421], [10.933, 1.236, 1.904], [2.34, 7.654, 7.832], [9.776, 10.048, 5.866], [10.291, 5.237, 6.96], [10.69, 8.187, 8.462], [2.747, 11.016, 7.925], [6.962, 8.677, 10.447], [9.927, 2.39, 10.755], [1.628, 9.8, 9.816], [2.458, 4.297, 6.243], [0.536, 6.696, 2.186], [8.718, 1.858, 6.962], [0.595, 2.043, 6.714], [5.647, 4.555, 0.23], [1.276, 3.215, 0.847], [5.125, 8.678, 7.19], [1.262, 7.168, 10.332], [0.298, 11.129, 4.086], [7.672, 10.093, 7.811]]}}, "run_times": ["melt and quench on the learned potential PET-MAD-S 1.6 (with VASP's single points, to correct its pressure), 6 runs (100 to 102 atoms): 4,306 to 7,205 s each on 4 vCPUs (AMD EPYC, Intel Xeon).", "r²SCAN+rVV10 relaxation in VASP, 6 runs (100 to 102 atoms): 306 to 1,449 s each on 16 vCPUs (AMD EPYC).", "r²SCAN response to a field in VASP, 4 runs (100 to 102 atoms): 1,225 to 3,439 s each on 16 vCPUs (AMD EPYC).", "r²SCAN+rVV10 force constants in VASP, 4 runs (100 to 102 atoms): 481 to 810 s each on 16 vCPUs (AMD EPYC, Intel Xeon).", "r²SCAN+rVV10 elastic constants in VASP, 6 runs (100 to 102 atoms): 842 to 1,749 s each on 16 vCPUs (AMD EPYC, Intel Xeon).", "HSE06 levels in VASP, 4 runs (100 to 102 atoms): 135 to 569 s each on 16 vCPUs (AMD EPYC, Intel Xeon).", "r²SCAN optical spectrum in VASP, 4 runs (100 to 102 atoms): 891 to 1,312 s each on 16 vCPUs (AMD EPYC)."]}